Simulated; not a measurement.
{"what": "The least recoil energy that knocks Cl off a surface, as in sputtering and in the ion step of plasma atomic layer etching", "surface": "bare TiN(100), then modified (N replaced by 3 Cl: 1 in the cell, or 1.4 per nm²)", "kick": "It's given to the Cl atom, along the outward normal.", "series": "Other records change the material, its ending, the modifier, its coverage, the kicked atoms or the angle.", "method": "Born–Oppenheimer molecular dynamics in plane-wave PAW DFT, with r²SCAN in VASP, a cutoff of 400 eV and no dipole correction. It has a shifted 2×2 mesh, Gaussian smearing of 0.2 eV, whose free energy it follows, and the PAW files Cl, N and Ti_pv.", "search": "The kicked atoms are given one common velocity, and the rest start still, at 0 K. Velocity Verlet moves them on VASP's forces, with no thermostat and a time step that keeps each move under about 0.1 Å. As bonds stretch, the electrons are solved again from spin-polarised starts, and a lower state is taken. A trial near the threshold then goes back to about where that state became the lower. The energy that it still gains is added to the outward motion of the kicked atoms and their ligands. A trial ends once the leading atom has turned back, or has come clear, with whatever it carries, by 2.5 Å more than the covalent radii's sum and at least 4 Å, or by 0.8 Å less once it's over the whole slab and pulled by under 0.2 eV/Å. One that does neither in 1.6 ps or 700 steps, or that nears the slab's next image, counts as not leaving. One that is clear counts as leaving if it has energy to spare. That is its kinetic energy along the normal, less the binding that remains and the numerical drift of the total energy, of which a hot molecule, or one with atoms that weren't kicked, is charged only its rise's share. The binding comes from the slab and the fragment calculated apart, each neutral and as it stands. Kicks are tried until one that takes it off and one that doesn't lie within 6%. That assumes that a stronger kick never does less, which can fail where the atom runs into others or can take them with it. Where that seemed likely, a weaker kick was tried too.", "limits": "This is one site and one direction, and counts only the first flight. What leaves is taken to be neutral, and the electrons stay in their lowest state that was found. Their total spin is free to change, which a real flight may be too quick for, and would then cost more. There are no vibrations, which would spread the threshold, and no spin–orbit coupling, which would lower it for a heavy open-shell atom. It isn't the ion energy at which sputtering begins, since an ion passes on only part of its energy, and that has to be turned outwards.", "check_against_measurements": "Three thresholds in r²SCAN were checked against electron-beam damage. A threshold's largest part is the energy to free an atom, which was checked by 24 elements' cohesive energies, without zero-point or spin–orbit terms. In r²SCAN those are a mean of 0.36 eV (6%) off, and the differences between elements 0.51 eV (25%), of which 94% have the right sign. The three thresholds meet the marks that were set beforehand, and those differences miss theirs, of 20%. Neither check has a surface of this sort, so it's unchecked.", "slab": "Ti₃₂Cl₃N₃₁, over 71 Å². The slab was cut from the bulk crystal, with 4 atomic layers. The lowest 2 are held at the bulk's places. The modified layer is the lowest, in r²SCAN+rVV10 in our DFT code, of those that learned potentials proposed after 5,100 trial structures. A plasma leaves a layer that is less ordered, and often thicker. Its lattice is r²SCAN+rVV10's, from our DFT code. Its free atoms were relaxed in r²SCAN in VASP, to a largest force of 0.03 eV/Å.", "threshold_in_r²SCAN": {"eV": 4.71, "between_eV": [4.535, 4.784], "found": "where the spare energy vanishes, by interpolation", "the_Cl_leaves_just_above_it_as": "Cl", "ratio_to_the_frozen_removal_energy": 1.03}, "doubts": ["Some of these results are doubtful; see the notes after them."], "the_kicked_atoms": {"about": "In r²SCAN, before the kick. Bonds are judged by distance, up to 1.25 times the covalent radii's sum, but none is counted between a compound's cations, and only one for an H on a non-metal. Bader's charges scatter by about 0.1 e between like atoms.", "kicked_mass_Da": 35.5, "depth_of_the_Cl_under_the_highest_atom_Å": 0.95, "bonds_to_the_rest_Å": {"Cl–Ti": [2.72, 2.72, 2.72, 2.72]}, "Bader_charges_e": {"the_kicked_Cl": -0.76, "mean_of_the_atoms_that_hold_it": {"Ti": 1.68}}}, "frozen_removal_energy": {"about": "The energy to take the kicked atoms far away with every atom frozen, theirs and the slab's, as single points on the r²SCAN structure. The slab and the free atoms are each neutral, and each the lowest that a few starting spins led to. The other methods start from r²SCAN's electronic states, and only rVV10 has long-range dispersion. Nothing relaxes, so it's more than a desorption energy.", "eV": {"r²SCAN": 4.58, "r²SCAN+rVV10": 4.76, "PBEsol": 4.78, "RPBE": 4.07}, "the_methods": "agree that it costs energy", "spread_eV": 0.71, "spread_%_of_r²SCAN's": 15.4, "moments_in_r²SCAN_μB": {"free Cl": 1, "the slab that is left": 0.0}}, "trials_in_r²SCAN": [{"kick_eV": 4.535, "outcome": "Cl comes clear, but would fall back", "after_fs": 95, "steps_calculated": 39, "highest_rise_Å": 3.07, "kinetic_energy_along_the_normal_eV": 0.7, "binding_that_remains_eV": 0.93, "spare_eV": -0.17, "drift_of_the_total_energy_%_of_the_kick": -1.2}, {"kick_eV": 4.784, "outcome": "Cl leaves", "after_fs": 88, "steps_calculated": 37, "highest_rise_Å": 3.06, "kinetic_energy_along_the_normal_eV": 0.95, "binding_that_remains_eV": 0.94, "spare_eV": 0.07, "drift_of_the_total_energy_%_of_the_kick": -1.2}, {"kick_eV": 5.047, "outcome": "Cl leaves", "after_fs": 83, "steps_calculated": 36, "highest_rise_Å": 3.08, "kinetic_energy_along_the_normal_eV": 1.2, "binding_that_remains_eV": 0.95, "spare_eV": 0.32, "drift_of_the_total_energy_%_of_the_kick": -1.3}, {"kick_eV": 6.718, "outcome": "Cl leaves", "after_fs": 64, "steps_calculated": 35, "highest_rise_Å": 3.12, "kinetic_energy_along_the_normal_eV": 2.84, "binding_that_remains_eV": 0.97, "spare_eV": 1.94, "drift_of_the_total_energy_%_of_the_kick": -1.1}], "the_slowest_flight_that_left": {"about": "In r²SCAN, after the kick of 4.784 eV. The rise, the kinetic energy and the pull are along the normal, for the centre of mass of the kicked atoms with any ligands that hung on them, less any that have broken away. Their moment is that within the PAW spheres, which hold only part of it.", "columns": ["fs", "rise_Å", "kinetic_energy_eV", "the_cell's_potential_energy_eV", "pull_back_eV_per_Å", "moment_μB"], "rows": [[10.17, 0.51, 4.35, 0.43, 1.52, 0.0], [21.81, 1.05, 3.41, 1.33, 1.86, 0.0], [35.2, 1.58, 2.47, 2.23, 1.62, 0.0], [48.24, 2.02, 1.82, 2.87, 1.3, 0.0], [65.08, 2.51, 1.3, 3.39, 0.82, 0.0], [87.53, 3.06, 0.95, 3.7, 0.44, 0.0]], "hardest_pull_eV_per_Å": 1.86, "at_a_rise_of_Å": 1.05, "as_Cl_comes_clear": {"angle_from_the_normal_deg": 0, "kinetic_energy_of_its_sideways_motion_eV": 0.0, "kinetic_energy_of_the_slab_eV": 0.07, "largest_move_of_an_atom_of_the_slab_Å": 0.09}}, "least_energy_of_a_particle_that_could_give_the_kick": {"about": "By the kinematics of one elastic head-on collision, from the r²SCAN threshold. They hold only for one direct hit from behind the atom, as by an electron that has crossed a thin foil, and aren't thresholds for a plasma's ions.", "an_ion_eV": {"He": 12.9, "Ne": 5.1, "Ar": 4.73, "Kr": 5.64, "Xe": 7.04}, "an_electron_keV": 71.2}, "tests_of_the_method": {"The frozen removal energy in r²SCAN on a shifted 4×4 mesh": {"eV": 4.52, "difference_eV": -0.06, "difference_%": -1.4}}, "structure": {"about": "In Å, with atoms counted from 0.", "cell": [[8.449, 0.0, 0.0], [0.0, 8.449, 0.0], [0.0, 0.0, 22.8]], "symbols": ["Ti", "Ti", "Ti", "Ti", "Ti", "Ti", "Ti", "Ti", "N", "N", "N", "N", "N", "N", "N", "N", "Ti", "Ti", "Ti", "Ti", "Ti", "Ti", "Ti", "Ti", "N", "N", "N", "N", "N", "N", "N", "N", "Ti", "Ti", "Ti", "Ti", "Ti", "Ti", "Ti", "Ti", "N", "N", "N", "N", "N", "N", "N", "N", "Ti", "Ti", "Ti", "Ti", "Ti", "Ti", "Ti", "Ti", "N", "N", "N", "N", "N", "N", "N", "Cl", "Cl", "Cl"], "positions": [[2.112, 4.224, 2.0], [4.224, 6.336, 2.0], [2.112, 0.0, 2.0], [4.224, 2.112, 2.0], [6.336, 4.224, 2.0], [0.0, 6.336, 2.0], [6.336, 0.0, 2.0], [0.0, 2.112, 2.0], [4.224, 4.224, 2.0], [6.336, 6.336, 2.0], [4.224, 0.0, 2.0], [6.336, 2.112, 2.0], [0.0, 4.224, 2.0], [2.112, 6.336, 2.0], [0.0, 0.0, 2.0], [2.112, 2.112, 2.0], [4.224, 4.224, 4.112], [6.336, 6.336, 4.112], [4.224, 0.0, 4.112], [6.336, 2.112, 4.112], [0.0, 4.224, 4.112], [2.112, 6.336, 4.112], [0.0, 0.0, 4.112], [2.112, 2.112, 4.112], [6.336, 4.224, 4.112], [0.0, 6.336, 4.112], [6.336, 0.0, 4.112], [0.0, 2.112, 4.112], [2.112, 4.224, 4.112], [4.224, 6.336, 4.112], [2.112, 0.0, 4.112], [4.224, 2.112, 4.112], [6.336, 4.224, 6.169], [0.005, 6.31, 6.3], [6.336, 0.0, 6.268], [0.005, 2.139, 6.3], [2.112, 4.224, 6.236], [4.219, 6.31, 6.301], [2.112, 0.0, 6.242], [4.219, 2.139, 6.301], [-0.003, 4.224, 6.259], [2.112, 6.346, 6.285], [0.007, 0.0, 6.257], [2.112, 2.103, 6.285], [4.227, 4.224, 6.259], [6.336, 6.336, 6.268], [4.217, 0.0, 6.257], [6.336, 2.112, 6.268], [0.106, 4.224, 8.314], [2.111, 6.368, 8.544], [0.019, 0.0, 8.288], [2.111, 2.081, 8.544], [4.117, 4.224, 8.315], [6.336, 6.438, 8.313], [4.204, 0.0, 8.288], [6.336, 2.01, 8.313], [2.112, 4.224, 8.335], [4.248, 6.323, 8.409], [2.111, 0.0, 8.336], [4.248, 2.125, 8.409], [-0.026, 6.323, 8.406], [6.336, 0.0, 8.418], [-0.026, 2.125, 8.407], [2.099, 6.358, 10.843], [2.101, 2.09, 10.843], [6.337, 4.224, 9.893]], "held_atoms": [0, 1, 2, 3, 4, 5, 6, 7, 8, 9, 10, 11, 12, 13, 14, 15, 16, 17, 18, 19, 20, 21, 22, 23, 24, 25, 26, 27, 28, 29, 30, 31], "kicked_atoms": [65], "direction_of_the_kick": [0, 0, 1], "moves_of_over_0.2_Å_by_the_end_of_the_trial_at_4.784_eV": {"Cl 65": [0.0, 0.0, 3.06]}}, "notes_on_the_results": {"doubts": ["At 4.535 eV much binding remained where the trajectory stopped, 0.93 eV (20% of the kick). That usually means that the fragment still shares charge with the slab, which r²SCAN exaggerates. Any further loss to the slab is neglected.", "At 4.784 eV much binding remained where the trajectory stopped, 0.94 eV (20% of the kick). That usually means that the fragment still shares charge with the slab, which r²SCAN exaggerates. Any further loss to the slab is neglected."]}, "run_times": ["r²SCAN relaxation in VASP (66 atoms): 1,089 s on 32 vCPUs (AMD EPYC).", "single point in VASP (r²SCAN), 8 runs (65 to 66 atoms): 169 to 766 s each on 32 vCPUs (AMD EPYC, Intel Xeon).", "single points of a free atom or molecule in VASP, in several spin states (r²SCAN) (1 atoms): 31 s on 16 vCPUs (AMD EPYC).", "a leg of a r²SCAN trajectory in VASP, 4 runs (66 atoms): 2,210 to 3,661 s each on 32 vCPUs (AMD EPYC, Intel Xeon).", "single points in VASP (r²SCAN, r²SCAN+rVV10, PBEsol, RPBE), 2 runs (65 to 66 atoms): 218 to 299 s each on 32 vCPUs (AMD EPYC).", "single points of a free atom or molecule in VASP, in several spin states (r²SCAN, r²SCAN+rVV10, PBEsol, RPBE) (1 atoms): 41 s on 16 vCPUs (AMD EPYC).", "r²SCAN single point in VASP, with Bader's charges by critic2 (66 atoms): 167 s on 32 vCPUs (Intel Xeon)."]}